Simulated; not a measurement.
{"material": "amorphous Si₈₆Ca₈B₆ oxynitride with 35% N", "family": "silicate glasses and oxynitrides", "design": {"base": "Si", "second": "B", "second_percent": 6, "third": "Ca", "third_percent": 8, "fourth": null, "fourth_percent": 0, "nitrogen": 35}, "nominal_atomic_percent": {"B": 2.3, "Ca": 3.07, "N": 21.58, "O": 40.08, "Si": 32.97}, "method": "One cell of this glass, which learned potentials quenched from the melt and DFT then relaxed. One cell's values scatter about the glass's. Springs kept the hot anions from pairing. So fast a quench leaves more disorder than a real glass has, and the composition may really crystallise or unmix. VASP then calculated the cells in r²SCAN+rVV10 at one k-point, without spin. A learned potential proposes how the ions follow a strain or a field, and directions in which it slides are pinned. That can leave one cell's modulus a fifth too high. The moduli are Voigt's averages, an upper bound. Neighbours are counted within 1.32 times the cation's usual distance to its three nearest anions, and their means are over the cations. The mean bond length averages each kind of bond's median. The formation energy is from the elements' crystals and molecules, with no correction. The electrons' responses are plain r²SCAN's. The spectrum is of independent electrons on a finer mesh, with the empty bands raised by HSE06's shift. Tauc's line is fitted where α is 30,000 to 200,000 per cm, and no gap is given where it ends well below the cells' lowest transitions. The index is at 633 nm, from ε∞ in a finite field, with that spectrum's dispersion.", "check_against_measurements": {"summary": "Against measurements on dense films and bulk glasses of oxides and oxynitrides, this method's mean error, and its root-mean-square error in a change, were: density 1% low and 5% (45 cases); Young's modulus 18% low and 21% (29 cases); index 1% high and 3% (34 cases); dielectric constant κ 3% low and 37% (76 cases); Tauc gap 13% low and 23% (31 cases, and 1 with no value). Over amorphous materials of all sorts, they were 1% high and 2% for 50 bond lengths, and 1% high and 13% for 53 coordination numbers. No formation energy or thermal conductivity was compared.", "properties": {"density": {"bar": "met", "least_change_taken_as_resolved": "12%"}, "Young's modulus": {"bar": "missed, with an error in a change of 21% (23% among films), against a bar of 11% and 64% for predicting no change", "least_change_taken_as_resolved": "26%"}, "refractive index": {"bar": "missed, with an error in a change of 4.1% among films, against a bar of 3.5% and 19% for predicting no change", "least_change_taken_as_resolved": "7%"}, "dielectric constant κ": {"bar": "missed, with an error in a change of 37% (45% among films), against a bar of 15% and 90% for predicting no change", "least_change_taken_as_resolved": "45%"}, "Tauc gap": {"bar": "missed, with an error in a change of 23%, against a bar of 9% and 39% for predicting no change", "least_change_taken_as_resolved": "26%"}, "mean bond length": {"bar": "missed, with an error in a change of 2.7% among films, against a bar of 2% and 22% for predicting no change", "least_change_taken_as_resolved": "4%"}, "mean coordination number": {"bar": "missed, with an error in a change of 13% (15% among films), against a bar of 10% and 69% for predicting no change", "least_change_taken_as_resolved": "17%"}}}, "atoms_in_the_cell": {"B": 2, "Ca": 3, "N": 22, "O": 41, "Si": 34}, "density_g_per_cm3": 2.605, "youngs_modulus_gpa": 121.676, "mean_coordination": 4.128, "mean_bond_length_angstrom": 1.757, "formation_energy_ev_per_atom": -2.253, "bulk_modulus_gpa": 74.971, "shear_modulus_gpa": 49.482, "failures": [], "structure_from_the_learned_potential": {"cubic_cell_side_angstrom": 10.978, "positions_angstrom": {"B": [[8.198, 5.362, 9.578], [6.603, 5.427, 5.969]], "Ca": [[1.173, 7.584, 4.476], [7.004, 7.581, 8.788], [10.513, 8.661, 7.301]], "N": [[2.189, 0.71, 10.135], [5.091, 8.31, 4.875], [3.618, 1.541, 7.863], [10.342, 0.42, 10.765], [4.203, 7.938, 7.65], [4.001, 9.803, 9.214], [3.731, 6.293, 4.956], [6.861, 5.383, 9.7], [4.26, 10.453, 6.25], [0.802, 7.247, 0.865], [5.012, 1.131, 10.347], [1.17, 0.479, 1.951], [9.136, 2.574, 1.455], [5.286, 7.648, 10.464], [4.949, 6.562, 2.29], [5.815, 4.441, 5.295], [6.738, 1.509, 8.582], [9.398, 4.741, 10.21], [8.269, 4.835, 1.945], [2.4, 1.154, 5.363], [5.13, 1.861, 5.308], [0.113, 4.393, 1.385]], "O": [[9.721, 6.995, 2.351], [10.741, 4.589, 7.773], [0.428, 2.839, 6.052], [7.975, 5.588, 5.967], [6.916, 2.921, 10.848], [5.032, 4.455, 0.644], [1.018, 5.627, 3.239], [3.21, 8.434, 2.963], [9.649, 8.946, 0.59], [7.756, 0.489, 0.25], [0.606, 9.155, 9.872], [2.929, 3.79, 5.546], [0.127, 0.151, 4.588], [9.785, 3.791, 3.818], [8.197, 8.402, 6.255], [7.257, 2.744, 3.666], [4.966, 3.577, 9.137], [0.346, 6.709, 9.141], [2.71, 5.36, 1.194], [5.549, 9.022, 1.856], [0.127, 9.11, 2.868], [1.124, 0.241, 7.45], [8.829, 6.26, 8.579], [9.129, 9.336, 8.99], [4.045, 4.224, 3.191], [1.336, 9.278, 5.874], [1.295, 3.037, 3.622], [7.624, 2.57, 6.202], [8.42, 0.081, 6.893], [7.833, 6.967, 3.915], [1.052, 2.544, 8.595], [7.341, 7.261, 1.261], [5.956, 6.408, 6.697], [10.196, 7.108, 5.51], [2.66, 7.423, 9.895], [3.517, 10.269, 0.916], [9.465, 0.15, 2.426], [9.475, 2.219, 7.92], [4.49, 10.644, 3.502], [6.748, 10.342, 5.055], [6.335, 9.562, 7.618]], "Si": [[1.997, 1.231, 8.477], [3.774, 10.969, 10.444], [8.186, 6.477, 2.392], [10.243, 5.53, 8.947], [4.127, 9.669, 2.267], [8.61, 6.988, 5.368], [3.937, 1.168, 6.15], [4.998, 1.995, 8.792], [9.162, 0.939, 1.016], [1.135, 7.649, 10.221], [4.316, 7.365, 3.667], [4.141, 4.585, 4.784], [5.957, 4.157, 10.332], [0.229, 4.116, 3.109], [0.985, 0.578, 0.351], [7.442, 9.862, 6.428], [6.429, 2.806, 5.112], [1.77, 2.708, 5.132], [0.016, 10.81, 2.98], [4.645, 9.622, 7.648], [4.062, 8.062, 9.445], [6.724, 1.388, 10.355], [8.032, 1.613, 7.425], [10.856, 2.991, 7.561], [8.472, 3.392, 2.868], [4.197, 5.095, 1.826], [5.75, 7.583, 1.076], [1.29, 10.885, 5.782], [1.194, 5.718, 1.552], [10.039, 9.762, 10.202], [5.16, 10.028, 4.853], [9.476, 4.162, 0.811], [4.649, 7.23, 6.168], [10.543, 8.159, 1.66]]}}, "structure_relaxed_by_dft": {"cubic_cell_side_angstrom": 10.952, "positions_angstrom": {"B": [[8.186, 5.363, 9.54], [6.594, 5.398, 5.969]], "Ca": [[1.175, 7.561, 4.474], [7.044, 7.623, 8.816], [10.482, 8.642, 7.288]], "N": [[2.177, 0.717, 10.114], [5.073, 8.298, 4.865], [3.594, 1.552, 7.84], [10.306, 0.421, 10.739], [4.194, 7.919, 7.637], [4.0, 9.783, 9.201], [3.731, 6.263, 4.947], [6.853, 5.399, 9.668], [4.241, 10.424, 6.239], [0.808, 7.242, 0.87], [4.991, 1.149, 10.322], [1.155, 0.466, 1.955], [9.114, 2.565, 1.445], [5.295, 7.633, 10.441], [4.946, 6.535, 2.288], [5.803, 4.413, 5.297], [6.717, 1.495, 8.55], [9.382, 4.733, 10.164], [8.241, 4.822, 1.927], [2.388, 1.137, 5.339], [5.128, 1.832, 5.305], [0.115, 4.385, 1.368]], "O": [[9.703, 6.966, 2.356], [10.712, 4.598, 7.712], [0.415, 2.816, 6.025], [7.968, 5.554, 5.961], [6.923, 2.926, 10.789], [5.029, 4.425, 0.635], [1.021, 5.61, 3.236], [3.189, 8.403, 2.959], [9.622, 8.919, 0.59], [7.719, 0.478, 0.258], [0.6, 9.139, 9.838], [2.913, 3.766, 5.527], [0.094, 0.154, 4.594], [9.755, 3.789, 3.808], [8.188, 8.379, 6.241], [7.233, 2.728, 3.647], [4.964, 3.592, 9.087], [0.375, 6.685, 9.118], [2.714, 5.341, 1.195], [5.532, 8.999, 1.877], [0.119, 9.083, 2.883], [1.102, 0.256, 7.438], [8.829, 6.282, 8.543], [9.08, 9.296, 8.977], [4.056, 4.188, 3.18], [1.312, 9.255, 5.872], [1.283, 3.01, 3.59], [7.622, 2.563, 6.177], [8.421, 0.081, 6.879], [7.809, 6.948, 3.918], [1.038, 2.562, 8.582], [7.332, 7.26, 1.267], [5.953, 6.389, 6.689], [10.183, 7.079, 5.514], [2.666, 7.407, 9.883], [3.504, 10.239, 0.909], [9.417, 0.139, 2.43], [9.451, 2.223, 7.92], [4.461, 10.627, 3.495], [6.743, 10.321, 5.035], [6.325, 9.542, 7.594]], "Si": [[1.98, 1.245, 8.464], [3.76, 0.002, 10.42], [8.163, 6.458, 2.394], [10.231, 5.523, 8.906], [4.101, 9.645, 2.266], [8.594, 6.956, 5.367], [3.917, 1.159, 6.137], [4.979, 2.004, 8.758], [9.126, 0.93, 1.018], [1.143, 7.64, 10.201], [4.312, 7.341, 3.663], [4.135, 4.558, 4.776], [5.955, 4.164, 10.289], [0.225, 4.102, 3.09], [0.976, 0.585, 0.357], [7.436, 9.84, 6.41], [6.418, 2.786, 5.096], [1.756, 2.686, 5.101], [10.948, 10.781, 2.985], [4.632, 9.602, 7.633], [4.064, 8.043, 9.426], [6.703, 1.384, 10.323], [8.017, 1.611, 7.408], [10.824, 2.994, 7.532], [8.444, 3.382, 2.851], [4.202, 5.069, 1.82], [5.74, 7.572, 1.081], [1.267, 10.864, 5.774], [1.199, 5.705, 1.544], [10.006, 9.742, 10.178], [5.149, 10.019, 4.841], [9.452, 4.149, 0.792], [4.645, 7.208, 6.157], [10.514, 8.138, 1.665]]}}, "run_times": ["melt and quench on the learned potential PET-MAD-S 1.6, 6 runs (99 to 102 atoms): 3,271 to 5,141 s each on 4 vCPUs (AMD EPYC, Intel Xeon).", "r²SCAN+rVV10 relaxation in VASP, 6 runs (99 to 102 atoms): 239 to 806 s each on 16 vCPUs (AMD EPYC, Intel Xeon).", "r²SCAN response to a field in VASP, 4 runs (99 to 102 atoms): 588 to 1,860 s each on 16 vCPUs (AMD EPYC, Intel Xeon).", "r²SCAN+rVV10 force constants in VASP, 4 runs (99 to 102 atoms): 359 to 675 s each on 16 vCPUs (AMD EPYC, Intel Xeon).", "r²SCAN+rVV10 elastic constants in VASP, 6 runs (99 to 102 atoms): 588 to 1,296 s each on 16 vCPUs (AMD EPYC, Intel Xeon).", "HSE06 levels in VASP, 4 runs (99 to 102 atoms): 110 to 130 s each on 16 vCPUs (AMD EPYC, Intel Xeon).", "r²SCAN optical spectrum in VASP, 4 runs (99 to 102 atoms): 362 to 762 s each on 16 vCPUs (AMD EPYC, Intel Xeon)."]}